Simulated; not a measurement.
{"formula": "Ba3Sr2", "space_group": "P2_1/m", "property": "magnetic moments under pressure", "method": {"name": "r²SCAN, from cells of slightly less and more volume with the shape and atoms relaxed, at 0 K", "program": "dft", "known_error": "In our tests of r²SCAN on three strongly magnetic metals, the net moment's fall with pressure was within 12% of the measured one in two of them, but three times too small in YFe₂, and in 29 crystals whose d ln m/d ln V was 1 or more, another meta-GGA found no magnetic order in half, and typically differed by a factor of two in the rest."}, "caution": "Some of these results are doubtful; see the notes after them.", "structure": {"cell": {"a": 10.887, "b": 4.326, "c": 14.39, "beta": 110.93}, "sites": [["Ba", "2e", 0.0253, 0.25, 0.2603], ["Ba", "2e", 0.196, 0.25, 0.0352], ["Ba", "2e", 0.5778, 0.25, 0.6615], ["Sr", "2e", 0.605, 0.25, 0.1418], ["Sr", "2e", 0.8078, 0.25, 0.4572]], "relaxed_in": "r²SCAN", "starting_structure": "a calculated one from the Alexandria database"}, "values": {"log_moment_slope_with_log_volume": 0.02, "hydrostatic_bulk_modulus_GPa": 9.0}, "ground_state": {"method": "r²SCAN", "program": "dft", "energy_above_hull_meV_per_atom": 29, "magnetic_order": "antiferromagnetic"}, "notes_on_the_results": {"notes": ["With 2% less and more volume (steps of 0.02 in ln V), and the shape and atoms relaxed, in the same magnetic order, the pressure changes by +0.18 and −0.17 GPa, which is a bulk modulus of 9.0 GPa. Each 1% of volume changes a by 0.34%, b by 0.39% and c by 0.29%, and the angles too.", "The integral of the spin density's size, which is 0.65 μB per atom, changes by −0.06% when squeezed and by +0.01% when stretched, so d ln m/d ln V is 0.02.", "Its elastic constants didn't settle whether the structure is mechanically stable, and these results are for it with its symmetry kept.", "The remaining notes are on the crystal's structure and ground state.", "Another structure of this formula, one from Alexandria in space group R-3m, lies 21 meV per atom below the crystal.", "DFT often gives a metal weak moments that the real one lacks, so this one's may not be real."]}, "run_times": {"this_property": ["r²SCAN relaxation in a fixed cell, 7 runs (20 atoms, 72 k-points, spin-polarised): from 90 s (1 step) to 6.2 min (3 steps) on 16 vCPUs, summing to 23 min."]}}